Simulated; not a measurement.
{"formula": "K2Se2", "space_group": "P-62m", "property": "band gap", "method": {"name": "HSE06, without phonons or spin–orbit coupling, but for the values that name the coupling", "program": "dft", "known_error": "In our tests on 150 semiconductors to which it gave 1 to 4 eV, HSE06 missed the measured gap by 0.3 eV on average, and was up to about 1 eV too narrow in ionic ones."}, "notes": ["The change that spin–orbit coupling makes to the gap is from HSE06 made self-consistent with it.", "In our tests on 16 gaps under 4 eV, HSE06 with the coupling was 0.2 eV narrower than measured on average, and it can be 1 eV narrower in an ionic crystal."], "structure": {"cell": {"a": 8.842, "c": 5.995}, "sites": [["K", "3f", 0.3146, 0, 0], ["K", "3g", 0.6489, 0, 0.5], ["Se", "2e", 0, 0, 0.2994], ["Se", "4h", "1/3", "2/3", 0.2019]], "relaxed_in": "r²SCAN+rVV10", "starting_structure": "a calculated one from the Materials Project"}, "values": {"band_gap_eV": 1.68, "gap_type": "indirect", "valence_top_at": "Γ", "conduction_bottom_at": "A", "least_direct_gap_eV": 2.23, "least_direct_gap_at": "A", "band_gap_with_spin_orbit_eV": 1.55, "least_direct_gap_with_spin_orbit_eV": 2.12}, "ground_state": {"method": "r²SCAN+rVV10", "program": "dft", "energy_above_hull_meV_per_atom": 0, "band_gap_eV": 1.01, "magnetic_order": "none"}, "run_times": {"this_property": ["HSE06 single point with band energies, 2 runs (12 atoms, bands at 4 k-points): 25 s (12 k-points) and 45 s (45 k-points) on 16 vCPUs (AMD EPYC).", "r²SCAN+SOC single point with band energies (12 atoms, 36 k-points, with a search for the band edges over many further k-points): 37 s on 16 vCPUs (Intel Xeon).", "HSE06+SOC single point with band energies (12 atoms, 12 k-points, bands at 1 k-point): 64 s on 32 vCPUs (AMD EPYC).", "r²SCAN single point, 2 runs (12 atoms): 17 s (36 k-points) and 29 s (175 k-points) on 4 vCPUs (AMD EPYC).", "r²SCAN single point with band energies (12 atoms, 36 k-points, bands at 45 k-points): 12 s on 16 vCPUs (AMD EPYC).", "r²SCAN single point with band energies, 2 runs (12 atoms, 36 k-points): 18 s (bands at 6 k-points) and 22 s (bands at 12 k-points) on 4 vCPUs (AMD EPYC).", "Together these used 72 vCPU-minutes."]}}